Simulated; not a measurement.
{"formula": "Ba5Nb5O14", "space_group": "P2/m", "property": "plasma frequency and Fermi velocity", "method": {"name": "r²SCAN", "program": "The DFT code and BoltzTraP2 26.3.1", "known_error": "In our tests on 28 metals, its plasma frequencies missed the measured ones by 13% in the median and were mostly too high, most of all in the magnets Fe and FeSn, at 1.7 and 2.6 times the measured."}, "notes": ["BoltzTraP2 interpolated the bands from 3334 irreducible k-points. The sums over the Fermi surface are at 300 K, without spin–orbit coupling. The plasma frequency is Drude's, unscreened. All electrons are taken to have one mean free path λ, which isn't calculated. Correlations that make electrons heavier are left out.", "These are the figures of the magnetic order that is given, and can change much with that order.", "The remaining notes are on the crystal's structure and ground state.", "Without a U, r²SCAN can turn an insulating oxide or halide with moments into a metal.", "r²SCAN can give a metal moments that are too large, or that the real one lacks, and can choose the wrong order."], "caution": "The crystal's structure or ground state is in some doubt; see the notes after the results.", "structure": {"cell": {"a": 9.163, "b": 4.093, "c": 9.176, "beta": 90.1}, "sites": [["Ba", "1a", 0, 0, 0], ["Ba", "2m", 0.2003, 0, 0.6001], ["Ba", "2m", 0.3993, 0, 0.2006], ["Nb", "1h", 0.5, 0.5, 0.5], ["Nb", "2n", 0.0994, 0.5, 0.3003], ["Nb", "2n", 0.3012, 0.5, 0.9], ["O", "1e", 0.5, 0.5, 0], ["O", "1g", 0.5, 0, 0.5], ["O", "2m", 0.0975, 0, 0.3041], ["O", "2m", 0.3005, 0, 0.8998], ["O", "2n", 0.1006, 0.5, 0.796], ["O", "2n", 0.1992, 0.5, 0.0975], ["O", "2n", 0.2969, 0.5, 0.4028], ["O", "2n", 0.4053, 0.5, 0.7018]], "relaxed_in": "r²SCAN", "starting_structure": "a calculated one from the Alexandria database"}, "values": {"plasma_frequency_eV": 3.19, "rms_fermi_velocity_1e5_m_per_s": 4.57, "resistivity_times_mean_free_path_1e-16_ohm_m2": 23.9, "lowest_plasma_frequency_eV": 1.52, "highest_plasma_frequency_eV": 4.59, "resistivity_times_mean_free_path_along_best_axis_1e-16_ohm_m2": 12.7, "resistivity_times_mean_free_path_along_worst_axis_1e-16_ohm_m2": 69.0, "spin_polarisation_of_current_percent": 0}, "ground_state": {"method": "r²SCAN", "program": "dft", "energy_above_hull_meV_per_atom": 69, "magnetic_order": "ferromagnetic", "kind_of_order_is_decided_in_this_method": false}, "notes_on_the_results": {"notes": ["The plasma frequency is 4.59 eV along b, 2.66 at 15° from the normal to the bc plane and 1.52 at 15° from c, with a root mean square of 3.19.", "The resistivity times λ is 12.7 × 10⁻¹⁶ Ω m² along b, 31.2 at 7° from the normal to the bc plane and 69.0 at 7° from c, with a harmonic mean of 23.9.", "The mean plasma frequency is 2.26 eV for the majority spin and 2.25 eV for the minority spin, which add in squares. In these sums the two spins have 0.14 and 0.13 states per eV and atom, with root-mean-square velocities of 4.52 and 4.63 × 10⁵ m/s. With one relaxation time, the current's spin polarisation is 0%.", "The remaining notes are on the crystal's structure and ground state.", "The magnetic order is undecided, since the lowest states are too close to rank with confidence."]}, "run_times": {"this_property": ["r²SCAN single point with band energies, 13 runs (24 atoms, 252 k-points, spin-polarised): from 62 s (bands at 65 k-points) to 3.3 min (bands at 834 k-points) on 16 vCPUs (AMD EPYC), summing to 27 min.", "BoltzTraP2, band interpolation and Boltzmann transport, 4 runs (24 atoms, 16 bands): from 4 s (65 irreducible k-points) to 8 s (1,174 irreducible k-points) on 4 vCPUs (Intel Xeon), summing to 21 s.", "BoltzTraP2, band interpolation and Boltzmann transport (24 atoms, 16 bands, 3,334 irreducible k-points): 33 s on 32 vCPUs (Intel Xeon).", "Together these used 7.5 vCPU-hours."]}}